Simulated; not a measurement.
{"formula": "La2Ir2In", "space_group": "Immm", "property": "optical response and colour of a metal", "method": {"name": "r²SCAN", "program": "dft", "known_error": "In our tests on 21 metals, its reflectance near 633 nm missed the measured one by 4 percentage points in the median, but by 19 to 28 in copper, TiN and AuAl₂, and in an earlier test by 38 in VN."}, "notes": ["The spectrum is that of independent particles, without local fields or spin–orbit coupling. The free electrons' damping isn't calculated, but taken as 0.1 eV. The transitions between bands are smeared by 0.1 eV, and their lifetimes, which would smooth peaks and dips, are left out.", "A reflectance is a flat surface's at normal incidence, and the colour is that of its mirror reflection in daylight. They and ε are means over polarisations. The film is free-standing and has that mean ε, and the sunlight is AM1.5G. The sphere is far smaller than the wavelength, and a value for a range is a mean over photon energy. The dip is the lowest clear local minimum from 390 to 750 nm, and its place is only rough.", "r²SCAN misplaces the f levels of La, so the transitions from or to them are unreliable.", "The lowest plasmon is taken as the first energy at which ε₁ rises through zero with an ε₂ under 2, or under 5 if that zero is sharp. The strongest peak of energy loss can lie far higher. Over 8 eV ε₁ often grazes zero, so the plasmon can be many eV wide, and another zero could have counted. Its energy hasn't been tested against measurement."], "caution": "The crystal's structure or ground state is in some doubt; see the notes after the results.", "values": {"unscreened_plasma_energy_of_free_electrons_eV": 3.34, "least_unscreened_plasma_energy_over_polarisations_eV": 2.65, "polarisation_of_plasmon_and_onset": "along a", "lowest_plasmon_eV": 11.98, "interband_onset_eV": null, "reflectance_percent": {"450 nm": 48, "550 nm": 44, "633 nm": 47, "650 nm": 48}, "permittivity_at_633_nm": {"ε1": 2.3, "ε2": 15}, "dip_in_reflectance": {"wavelength_nm": 530, "reflectance_percent": 44}, "interband_ε2": {"0.5 eV": 60, "0.75 eV": 39, "1 eV": 31, "1.25 eV": 26, "1.5 eV": 19, "2 eV": 15, "3 eV": 17, "5 eV": 8.1}, "colour_CIELAB": {"L*": 73, "a*": 3, "b*": -4, "C*": 5}, "sunlight_absorbed_by_an_opaque_piece_percent": 45, "daylight_through_a_10_nm_film_percent": 29, "width_of_hyperbolic_range_eV": 0.0, "absorption_of_a_small_sphere_in_water_um2_per_um3": {"400 to 700 nm": 13, "700 to 1350 nm": 6.1}, "mean_interband_ε2_from_800_to_2500_nm": 33}, "structure": {"cell": {"a": 4.462, "b": 6.036, "c": 8.811}, "sites": [["La", "4i", 0, 0, 0.2972], ["Ir", "4g", 0, 0.277, 0], ["In", "2b", 0, 0.5, 0.5]], "relaxed_in": "r²SCAN", "starting_structure": "a calculated one from the Alexandria database"}, "ground_state": {"method": "r²SCAN", "program": "dft", "energy_above_hull_meV_per_atom": 42, "magnetic_order": "none"}, "notes_on_the_results": {"notes": ["The free electrons' plasma energy is 3.34 eV (4.3 along a, 2.9 along b and 2.6 along c). The plasmon is given for light polarised along a, where the crystal conducts best. That polarisation's ε₁ first rises through zero at 1.96 eV, but with an ε₂ of 12 that is too damped to count as a plasmon. The lowest zero that is sharp, or has little loss, is the plasmon at 11.98 eV.", "Up to 8 eV, the mean ε₂ of the transitions between bands has a local peak of 6.1 at 6.8 eV. For light polarised along a, the ε₂ of the transitions between bands is already over 1 at 0.3 eV, the lowest energy that is looked at, so no onset is given. A clear window, in which it stays under 1 just above the plasmon, is looked for only where the plasmon lies under 5 eV.", "At 633 nm, depending on the polarisation, it reflects 45% along a, 50% along b and 45% along c, a contrast of 5 points.", "The absorption of a small sphere of it in water has no strong, clear peak between 0.5 and 5 eV, but rises to 68 μm² per μm³ by 5 eV. The sphere's plasmon needs ε₁ near −3.5 and a small ε₂.", "From 0.65 eV to 1.96 eV, ε₁ is negative for one polarisation and positive for another, and that is the widest of several such stretches. But to count as hyperbolic it has to be larger in size than ε₂ in both, and no such range is 0.05 eV wide. Within that stretch it comes nearest at 1.12 eV, where ε is −16 + 29i along a, 15 + 28i along b and −8.5 + 23i along c.", "The remaining notes are on the crystal's structure and ground state.", "Another structure of this formula, one from Alexandria in space group C2/c, lies 41 meV per atom below the crystal."]}, "run_times": {"this_property": ["r²SCAN single point with independent-particle optics (5 atoms, 576 k-points, 288-point k-mesh for the optics, 103 bands, k·p interpolation between the k-points): 79 s on 4 vCPUs (Intel Xeon)."]}}